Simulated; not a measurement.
{"formula": "LiTl3Np2Te6", "space_group": "C2/m", "property": "orbital make-up of the electronic states", "method": {"name": "r²SCAN+rVV10, with Löwdin's projections of the states", "program": "our DFT code", "known_error": "In our tests on 61 crystals, our DFT code and VASP agreed within 0.05 eV on a centre and 1 point on a share nine times in ten, but another choice of orbitals often changes a share by 10 to 60% of itself, and typically moves a centre by 0.1 eV, or by 0.3 for an early metal's d and 0.7 for a metal's p."}, "notes": ["Our DFT code projects the states on free atoms' orbitals, made orthogonal by Löwdin's method, and our own script averages over energy, so counts and shares are approximate.", "A shell's centre is the mean energy of the middle 80% of its filled states, over all its element's atoms, and its marks are the means around their 10% and 90% points. Its count includes its share of the bonds, so a formally empty shell has one too.", "In reality the 5f states of Np are much changed by spin–orbit coupling and by correlation, which are left out, so their figures are only a rough guide.", "The shares of the highest filled and the lowest empty state are means over any states that are degenerate with them. Those within 0.3 eV can differ, since a flatter band nearby can outweigh that state.", "The rest of the states lies in shells that aren't named, such as most elements' outer s, or in no orbital, as between the atoms. Most metals' empty p shells aren't projected on, so their neighbours' counts and shares take in part of that weight.", "The d shell of Np is wide enough to take in part of the neighbours' states, so its weight in the filled states can be too high.", "These states are calculated without spin–orbit coupling, which would split Te 5p and Tl 6p.", "The remaining notes are on the crystal's structure and ground state.", "A partly filled 5f shell has several states in r²SCAN, and a calculation can end in one that is up to 0.1 eV per atom above the lowest, with another gap and another ranking of the magnetic orders.", "The ground state's moments on neptunium are the spins alone, without the orbital moments that spin–orbit coupling brings. The real moments on neptunium, and their order, may be quite different, or they may vanish.", "With moments on an open 5f shell, the gap in r²SCAN+rVV10 was typically one to two thirds of HSE06's in our tests, both without spin–orbit coupling, which may narrow them.", "With spin–orbit coupling a gap in r²SCAN+rVV10 is usually too narrow, so it needn't be nearer the real one than the gap without.", "r²SCAN+rVV10 can choose the wrong magnetic order, or give one to a crystal that really has none."], "structure": {"cell": {"a": 7.632, "b": 13.215, "c": 8.423, "beta": 107.44}, "sites": [["Li", "2a", 0, 0, 0], ["Tl", "2d", 0, 0.5, 0.5], ["Tl", "4h", 0, 0.1644, 0.5], ["Np", "4g", 0, 0.3328, 0], ["Te", "4i", 0.2682, 0, 0.7901], ["Te", "8j", 0.2428, 0.1705, 0.2174]], "relaxed_in": "r²SCAN+rVV10", "starting_structure": "a calculated one from the Alexandria database"}, "values": {"filled_shells": {"Tl 6s": {"electrons_per_atom": 1.9, "centre_eV": -4.51, "lower_mark_eV": -5.7, "upper_mark_eV": -0.8}, "Tl 6p": {"electrons_per_atom": 1.1, "centre_eV": null, "lower_mark_eV": null, "upper_mark_eV": -1.0}, "Np 6d": {"electrons_per_atom": 2.4, "centre_eV": null, "lower_mark_eV": null, "upper_mark_eV": -0.9}, "Np 5f": {"electrons_per_atom": 4.0, "centre_eV": -1.04, "lower_mark_eV": -1.7, "upper_mark_eV": -0.4}, "Te 5s": {"electrons_per_atom": 1.7, "centre_eV": -10.24, "lower_mark_eV": -11.0, "upper_mark_eV": -8.7}, "Te 5p": {"electrons_per_atom": 4.4, "centre_eV": -1.72, "lower_mark_eV": -3.5, "upper_mark_eV": -0.5}}, "shares_within_0.3_eV_of_the_valence_band_top_percent": {"Te 5p": 54, "Np 5f": 25, "Tl 6s": 12, "Np 6d": 5, "Tl 6p": 2, "Te 5s": 1, "the rest": 1}, "shares_within_0.3_eV_of_the_conduction_band_bottom_percent": {"Np 5f": 78, "Te 5p": 15, "Np 6d": 3, "Tl 6p": 2, "Tl 6s": 1, "the rest": 1}, "shares_of_the_highest_filled_state_percent": {"Np 5f": 61, "Te 5p": 25, "Tl 6s": 11, "Te 5s": 1, "the rest": 1}, "shares_of_the_lowest_empty_state_percent": {"Np 5f": 81, "Te 5p": 11, "Tl 6p": 4, "Np 6d": 2, "Te 5s": 1, "the rest": 2}}, "ground_state": {"method": "r²SCAN+rVV10", "program": "our DFT code", "energy_above_hull_meV_per_atom": 49, "magnetic_order": "antiferromagnetic"}, "notes_on_the_results": {"notes": ["Part of Tl 6p lies far down, among the s bands, which pull its lower mark down to −10.3 eV, and can pull its centre too, which comes out at −3.58 eV, so neither is given as a value.", "Part of Np 6d lies far down, among the s bands, which pull its lower mark down to −10.1 eV, and can pull its centre too, which comes out at −2.91 eV, so neither is given as a value.", "Energies are from the valence-band top, and states are counted down to −12 eV, or −17 for Tl 6s, Tl 6p, Np 6d, Te 5s and Te 5p. A shell may have gaps between its marks, so its centre is a mean and needn't be a level. Weight in a distant band can pull a mark far out, and the centre too."]}, "run_times": {"this_property": ["Our DFT code, r²SCAN+rVV10 single point with density of states (12 atoms, 100 k-points, 567-point k-mesh for the density of states, spin-polarised): 6.5 min on 16 vCPUs (Intel Xeon)."]}}